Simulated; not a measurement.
{"formula": "YGaSi", "space_group": "P6_3/mmc", "property": "plasma frequency and Fermi velocity", "method": {"name": "r²SCAN", "program": "The DFT code and BoltzTraP2 26.3.1", "known_error": "In our tests on 28 metals, its plasma frequencies missed the measured ones by 13% in the median and were mostly too high, most of all in the magnets Fe and FeSn, at 1.7 and 2.6 times the measured."}, "notes": ["BoltzTraP2 interpolated the bands from 8652 irreducible k-points. The sums over the Fermi surface are at 300 K, without spin–orbit coupling. The plasma frequency is Drude's, unscreened. All electrons are taken to have one mean free path λ, which isn't calculated. Correlations that make electrons heavier are left out."], "structure": {"cell": {"a": 4.094, "c": 16.197}, "sites": [["Y", "2a", 0, 0, 0], ["Y", "2b", 0, 0, 0.25], ["Ga", "4f", "1/3", "2/3", 0.1275], ["Si", "4f", "1/3", "2/3", 0.6228]], "relaxed_in": "r²SCAN", "starting_structure": "a calculated one from the Alexandria database"}, "values": {"plasma_frequency_eV": 2.76, "rms_fermi_velocity_1e5_m_per_s": 5.5, "resistivity_times_mean_free_path_1e-16_ohm_m2": 37.9, "lowest_plasma_frequency_eV": 2.37, "highest_plasma_frequency_eV": 2.93, "resistivity_times_mean_free_path_along_best_axis_1e-16_ohm_m2": 34.7, "resistivity_times_mean_free_path_along_worst_axis_1e-16_ohm_m2": 46.2}, "ground_state": {"method": "r²SCAN", "program": "dft", "energy_above_hull_meV_per_atom": 29, "magnetic_order": "none"}, "notes_on_the_results": {"notes": ["The plasma frequency is 2.93 eV in the ab plane and 2.37 along c, with a root mean square of 2.76. On their own k-mesh, these sums have 0.19 states per eV and atom at the Fermi level.", "The resistivity times λ is 34.7 × 10⁻¹⁶ Ω m² in the ab plane and 46.2 along c, with a harmonic mean of 37.9.", "The remaining notes are on the crystal's structure and ground state.", "The crystal lies 29 meV per atom above another structure of this formula, one from Alexandria in space group Imma."]}, "run_times": {"this_property": ["r²SCAN single point with band energies (12 atoms, 300 k-points, bands at 32 k-points): 17 s on 4 vCPUs (Intel Xeon).", "r²SCAN single point with band energies, 17 runs (12 atoms, 300 k-points): from 4 s (bands at 90 k-points) to 70 s (bands at 1,730 k-points) on 16 vCPUs, summing to 8.5 min.", "BoltzTraP2, band interpolation and Boltzmann transport, 5 runs (12 atoms): from 4 s (9 bands, 32 irreducible k-points) to 27 s (10 bands, 1,288 irreducible k-points) on 4 vCPUs (AMD EPYC), summing to 52 s.", "BoltzTraP2, band interpolation and Boltzmann transport, 2 runs (12 atoms, 10 bands): 80 s (3,267 irreducible k-points) and 9.4 min (8,652 irreducible k-points) on 32 vCPUs (AMD EPYC).", "Together these used 8.1 vCPU-hours."]}}